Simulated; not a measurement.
{"formula": "LaWN3", "space_group": "R3c", "property": "quasiparticle band gap", "method": {"name": "G₀W₀ from r²SCAN, without phonons or spin–orbit coupling, but for the values that name the coupling", "program": "dft", "known_error": "In our tests on nine chalcogenides, nitrides and silicides of early transition metals, G₀W₀ from r²SCAN missed the measured gap by 0.15 eV on average, and was usually too wide."}, "notes": ["For the gap with spin–orbit coupling, each band edge is moved as the coupling moves it in r²SCAN.", "The DFT code gives the quasiparticle levels, and our own scripts extrapolate them in plane waves and k-points and interpolate them onto a denser mesh of k-points.", "Coordinates of k are in the reciprocal axes of the conventional cell."], "structure": {"cell": {"a": 5.681, "c": 13.925}, "sites": [["La", "6a", 0, 0, 0], ["W", "6a", 0, 0, 0.2479], ["N", "18b", 0.0006, 0.4511, 0.0186]], "relaxed_in": "r²SCAN", "starting_structure": "a calculated one from the Materials Project"}, "values": {"band_gap_eV": 1.95, "gap_type": "indirect", "valence_top_at": "zone-boundary point k = (0, 0.5, 1)", "conduction_bottom_at": "near k = (0.13, 0.12, 0)", "least_direct_gap_eV": 2.13, "least_direct_gap_at": "near k = (0, 0.16, 0.12)", "numerical_error_eV": 0.06, "quasiparticle_weight_at_valence_top": 0.75, "quasiparticle_weight_at_conduction_bottom": 0.78, "gap_between_the_same_states_in_r²SCAN_eV": 1.51, "gap_between_the_same_states_with_bare_exchange_eV": 8.1, "band_gap_with_spin_orbit_eV": 1.8, "conduction_bottom_with_spin_orbit_at": "near k = (0.3, 0, 0.33)", "least_direct_gap_with_spin_orbit_eV": 2.04}, "measured": ["Measured: band gap 1.2 eV (powder).", "Measured: smallest direct gap 2.2 eV (powder)."], "ground_state": {"method": "r²SCAN", "program": "dft", "energy_above_hull_meV_per_atom": 0, "band_gap_eV": 1.47, "band_gap_with_spin_orbit_eV": 1.38, "magnetic_order": "none"}, "notes_on_the_results": {"notes": ["On 128 k-points, with the screening and the empty bands cut off at 100 eV, G₀W₀'s gap is an unconverged 1.87 eV. Extrapolating the mesh, from 64 and 128 points, changes that by +0.01 eV. Extrapolating the basis, by runs with harder PAW files and cutoffs of up to 260 eV on a coarser mesh, and by a remainder that is fitted to higher cutoffs in small cells, changes it by +0.08 eV. The numerical error is about ±0.06 eV, mostly from the basis."]}, "run_times": {"this_property": ["G₀W₀@r²SCAN quasiparticle energies with their ground state, 5 runs (10 atoms): from 7 s (4 k-points, 335 bands, 100 eV screening cutoff) to 57 s (4×4×4 k-mesh, 335 bands, 100 eV screening cutoff) on 4 vCPUs (AMD EPYC), summing to 2.0 min.", "G₀W₀@r²SCAN quasiparticle energies with their ground state (10 atoms, 128 k-points, 335 bands, 100 eV screening cutoff): 32 s on 16 vCPUs (AMD EPYC).", "r²SCAN single point with band energies, 2 runs (10 atoms, 4×4×4 k-mesh): 8 s (bands at 19 k-points) and 12 s (bands at 3 k-points) on 4 vCPUs.", "r²SCAN+SOC single point with band energies (10 atoms, 4×4×4 k-mesh, with a search for the band edges over many further k-points): 30 s on 16 vCPUs (Intel Xeon).", "Together these used 26 vCPU-minutes."]}}